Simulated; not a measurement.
{"formula": "C12H16MoO7P", "space_group": "P-1", "property": "effective masses", "method": {"name": "r²SCAN+rVV10 without spin–orbit coupling or phonons, as the bare bands' conductivity masses, averaged over each edge's carriers at 300 K", "program": "The DFT code and BoltzTraP2 26.3.1"}, "notes": ["A carrier's mass is the harmonic mean over directions.", "The distance to the next band is the least at one k-point, among the states within 0.1 eV of the edge.", "A density-of-states mass gives the effective density of states at 300 K, and can lie under the conductivity mass where a band isn't parabolic.", "Values are capped at 50 mₑ. A heavier mass is only rough, and the interpolation's noise can make it far too light.", "Coordinates of k are in the reciprocal axes of the conventional cell.", "The remaining notes are on the crystal's structure and ground state.", "In a crystal of molecules, the gap in r²SCAN+rVV10 was typically 35 to 45% narrower than by G₀W₀ in our tests."], "structure": {"cell": {"a": 7.873, "b": 10.011, "c": 10.513, "alpha": 105.04, "beta": 111.79, "gamma": 102.48}, "sites": [["Mo", "2i", 0.1728, 0.1209, 0.0028], ["H", "2i", -0.014, 0.4062, 0.8352], ["H", "2i", 0.0328, 0.8467, 0.5201], ["H", "2i", 0.0416, 0.4318, 0.419], ["H", "2i", 0.0859, 0.7124, 0.4057], ["H", "2i", 0.2019, 0.4386, 0.596], ["H", "2i", 0.1985, 0.475, 0.0088], ["H", "2i", 0.1882, 0.5581, 0.8763], ["H", "2i", 0.2627, 0.8914, 0.5195], ["H", "2i", 0.2645, 0.5846, 0.535], ["H", "2i", 0.2669, 0.1614, 0.5456], ["H", "2i", 0.3249, 0.118, 0.3221], ["H", "2i", 0.4118, 0.7991, 0.9607], ["H", "2i", 0.4389, 0.3242, 0.7023], ["H", "2i", 0.471, 0.4283, 0.1234], ["H", "2i", 0.5017, 0.0113, 0.1654], ["H", "2i", 0.5054, 0.1671, 0.6581], ["C", "2i", 0.0645, 0.8304, 0.0569], ["C", "2i", 0.0986, 0.933, 0.8476], ["C", "2i", 0.1075, 0.8291, 0.4518], ["C", "2i", 0.1445, 0.4549, 0.8912], ["C", "2i", 0.193, 0.4664, 0.5009], ["C", "2i", 0.2984, 0.4091, 0.3202], ["C", "2i", 0.3685, 0.3052, 0.2457], ["C", "2i", 0.3795, 0.1691, 0.2596], ["C", "2i", 0.3851, 0.2043, 0.6576], ["C", "2i", 0.4497, 0.3306, 0.1498], ["C", "2i", 0.4699, 0.112, 0.1751], ["C", "2i", 0.4856, 0.7884, 0.8922], ["P", "2i", 0.1686, 0.1896, 0.8054], ["O", "2i", 0.0429, 0.885, 0.3356], ["O", "2i", 0.0762, 0.8243, 0.7584], ["O", "2i", 0.1959, 0.7885, 0.0881], ["O", "2i", 0.2311, 0.3613, 0.8266], ["O", "2i", 0.2576, 0.5079, 0.2835], ["O", "2i", 0.2897, 0.3847, 0.4377], ["O", "2i", 0.3209, 0.147, 0.7511]], "relaxed_in": "r²SCAN+rVV10", "starting_structure": "a measured one from the Crystallography Open Database"}, "values": {"electron_mass_mₑ": 40, "electron_masses_by_direction_mₑ": {"at 3° from [101]": 15, "at 17° from [10−1]": "over 50", "at 7° from the normal to the ac plane": "over 50"}, "electron_density_of_states_mass_mₑ": 15, "effective_density_of_conduction_states_at_300_K_per_cm3": 1.4e+21, "conduction_bottom_at": "zone-boundary point k = (0.5, −0.5, 0)", "distance_to_the_next_conduction_band_eV": 0.3, "hole_mass_mₑ": 39, "hole_masses_by_direction_mₑ": {"at 12° from a": 17, "at 2° from b": "over 50", "normal to the ab plane": "over 50"}, "hole_density_of_states_mass_mₑ": 13, "effective_density_of_valence_states_at_300_K_per_cm3": 1.1e+21, "valence_top_at": "zone-boundary point k = (0.5, −0.5, 0)", "distance_to_the_next_valence_band_eV": 0.06}, "ground_state": {"method": "r²SCAN+rVV10", "program": "dft", "energy_above_hull_meV_per_atom": 272, "magnetic_order": "none"}, "notes_on_the_results": {"notes": ["Electrons, whose edge lies at the zone-boundary point k = (0.5, −0.5, 0): 15.0 mₑ at 3° from [101], 150 at 17° from [10−1] and 470 at 7° from the normal to the ac plane, with a harmonic mean of 39.7. Their density-of-states mass, with all bands and valleys, is 14.6 mₑ. At the edge's own wavevector, the next band lies 0.39 eV higher. Among the states within 0.1 eV of the edge, that vertical distance falls to about 0.30 eV.", "Holes, whose edge lies at the zone-boundary point k = (0.5, −0.5, 0): 16.7 mₑ at 12° from a, 68 at 2° from b and 470 normal to the ab plane, with a harmonic mean of 39.0. Their density-of-states mass, with all bands and valleys, is 12.7 mₑ. At the edge's own wavevector, the next band lies 0.16 eV lower. Among the states within 0.1 eV of the edge, that vertical distance falls to about 0.06 eV.", "The remaining notes are on the crystal's structure and ground state.", "Its volume ends 6% smaller than in the measured structure from which it began. The calculation leaves out thermal and zero-point expansion."], "on_the_method": {"known_error": "We have no test on crystals of molecules or on bands as narrow as its electrons' and holes', whose masses depend strongly on the functional, and whose real carriers often hop as small polarons."}}, "run_times": {"this_property": ["r²SCAN+rVV10 single point with band energies, 4 runs (74 atoms, 18 k-points): from 33 s (bands at 54 k-points) to 90 s (bands at 320 k-points) on 16 vCPUs (Intel Xeon), summing to 4.0 min.", "BoltzTraP2, band interpolation and Boltzmann transport (74 atoms, 4 bands, 56 irreducible k-points): 2 s on 4 vCPUs (AMD EPYC).", "Together these used 65 vCPU-minutes."]}}